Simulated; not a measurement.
{"formula": "Cs2AmO2F4", "space_group": "C2/m", "property": "Bader charges", "method": {"name": "r²SCAN, with Bader's analysis of the density", "program": "our DFT code", "known_error": "In our tests on over 100 crystals, our DFT code's and VASP's mean charges of an element differed by 0.01 e in the median, and by about 0.3 e at most, in perchlorates, where our DFT code's match a calculation with all the electrons."}, "notes": ["A Bader charge is not an oxidation state: in a salt it's usually smaller, and in an alloy it also counts how the atoms share the space.", "Our own script averages the atoms' charges, and gives any maximum of the density on a bond between two like atoms of a non-metal or metalloid to those atoms.", "The values leave out spin–orbit coupling.", "The remaining notes are on the crystal's structure and ground state.", "Nearly all the compounds of Am from which the hull is built are copies of like elements' compounds, so a missing competing phase is likelier than usual.", "A partly filled 5f shell has several states in r²SCAN, and a calculation can end in one that is up to 0.1 eV per atom above the lowest, with another gap and another ranking of the magnetic orders. In our tests against measurement, r²SCAN bound trivalent americium too weakly, by about 0.8 eV for each Am atom, and tetravalent by 0.4. So it can make americium divalent where it really isn't.", "r²SCAN puts the filled 5f levels of americium too high and the empty ones too low, so the real gap may be much wider than r²SCAN's, as it was by 1.5 to 2 eV in our tests of three dioxides.", "With spin–orbit coupling a gap in r²SCAN is usually too narrow, so it needn't be nearer the real one than the gap without.", "r²SCAN can choose the wrong magnetic order, or give one to a crystal that really has none."], "caution": "The crystal's structure or ground state is in some doubt; see the notes after the results.", "values": {"mean_charges_e": {"Cs": 0.93, "Am": 2.71, "O": -0.76, "F": -0.76}, "mean_basin_volumes_Å3": {"Cs": 34.0, "Am": 14.1, "O": 16.7, "F": 16.4}}, "structure": {"cell": {"a": 10.924, "b": 6.766, "c": 4.903, "beta": 90.5}, "sites": [["Cs", "4i", 0.3423, 0, 0.7034], ["Am", "2a", 0, 0, 0], ["O", "4i", 0.1214, 0, 0.2369], ["F", "8j", 0.0912, 0.2465, 0.7884]], "relaxed_in": "r²SCAN", "starting_structure": "a guess, made by putting other elements into another crystal's structure, with its cell estimated from like compounds, by learned potentials and a fit to DFT's volumes"}, "ground_state": {"method": "r²SCAN", "program": "our DFT code", "energy_above_hull_meV_per_atom": 0, "magnetic_order": "ferromagnetic", "kind_of_order_is_decided_in_this_method": false}, "notes_on_the_results": {"notes": ["The remaining notes are on the crystal's structure and ground state.", "The ground state's moments on americium are the spins alone, without the orbital moments that spin–orbit coupling brings. The real moments on americium, and their order, may be quite different, or they may vanish.", "The magnetic order is undecided, since the lowest states are too close to rank with confidence."]}, "run_times": {"this_property": ["Our DFT code, r²SCAN single point with Bader charges (9 atoms, 240 k-points, spin-polarised): 23 s on 16 vCPUs (Intel Xeon)."]}}